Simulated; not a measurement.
{"formula": "Ti6AlSi", "space_group": "P-6m2", "property": "surface energy and work function", "of": {"face": "(1 0 -1 0)", "terminations": ["TiSi, with 2 Ti at 0.81 Å beneath it as cut", "TiAl, with 2 Ti at 0.83 Å beneath it as cut"]}, "method": {"name": "r²SCAN on a slab", "program": "our DFT code", "known_error": "In our r²SCAN tests, work functions were 0.2 eV too low on average and up to 0.7 (37 faces of 16 crystals), and five elements' mean surface energies within 21% of measurement; compounds' are untested."}, "notes": ["The surface stress is rough: in our test on one face of a metal, it went from 0.8 to 1.9 N/m with the mesh and the thickness.", "The slab's two sides differ, so its energy and stress are their means, and any pair of numbers is in the order of the terminations.", "The slab is bare and stoichiometric. A learned potential (PET-OMat) chose its cut and starting positions, from which r²SCAN relaxed it, with its middle held. A reconstruction may have been missed, and no other thickness was tried."], "values": {"mean_surface_energy_J_per_m2": 2.11, "work_function_eV": [3.99, 4.12], "mean_tensile_surface_stress_averaged_over_directions_N_per_m": 2.5, "outer_atoms_move_out_from_slab_middle_A": [{"Ti": 0.01, "Si": -0.14}, {"Al": 0.03, "Ti": -0.03}]}, "structure": {"cell": {"a": 5.685, "c": 4.571}, "sites": [["Ti", "3j", 0.494, 0.506, 0], ["Ti", "3k", 0.8366, 0.1634, 0.5], ["Al", "1a", 0, 0, 0], ["Si", "1d", "1/3", "2/3", 0.5]], "relaxed_in": "r²SCAN", "starting_structure": "a calculated one from the Alexandria database", "slab": {"atoms": 24, "thickness_A": 14.8, "surface_cell": {"a": 4.57, "b": 5.68, "gamma": 90.0}}}, "ground_state": {"method": "r²SCAN", "program": "our DFT code", "energy_above_hull_meV_per_atom": 34, "magnetic_order": "none"}, "repeats": [{"of": "a slab", "report": ["VASP repeated this slab, with its atoms where our DFT code left them. Its figures, with our DFT code's in brackets, are: surface energy 2.11 J/m² (2.11 J/m²); surface stress 2.5 N/m (2.5 N/m); work function 3.99 and 4.13 eV (3.99 and 4.12 eV).", "Its runs were for 2 slabs together."]}], "notes_on_the_results": {"notes": ["The cut breaks 15.4 Ti–Al (2.80 to 2.84 Å), 15.4 Ti–Si (2.78 to 2.84 Å) and 15.4 Ti–Ti (2.74 to 2.79 Å) bonds per nm², for the two new faces together.", "Another cut of this face gives 2.23 J/m², as the mean of its two sides."]}, "run_times": {"this_property": ["The learned potential PET-OMat, first guess at the structure, which DFT may not use (8 atoms): 8 s on 4 vCPUs (AMD EPYC).", "The learned potential PET-OMat, screening and relaxations of candidate slabs, 3 runs (at most 112 atoms): from 46 s (1 face) to 3.3 min (12 faces) on 16 vCPUs (AMD EPYC), summing to 4.9 min.", "Our DFT code, r²SCAN relaxation in a fixed cell, 5 runs (cell with vacuum): from 23 s to 66 s (both of those: 24 atoms, 56 k-points, 5 steps) on 16 vCPUs, summing to 4.2 min.", "Our DFT code, r²SCAN single point, 5 runs (cell with vacuum): from 25 s (24 atoms, 100 k-points) to 74 s (32 atoms, 100 k-points) on 16 vCPUs, summing to 3.6 min.", "Our DFT code, r²SCAN single point, 3 runs (8 atoms): from 32 s (1,500 k-points) to 2.0 min (1,680 k-points) on 4 vCPUs (Intel Xeon), summing to 3.9 min.", "Together these used 3.7 vCPU-hours.", "These runs were for 5 cuts of its faces together."]}}